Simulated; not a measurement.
{"formula": "TlScSe4", "space_group": "P4/nbm", "property": "refractive index and optical absorption", "method": {"name": "r²SCAN+rVV10 by independent particles, moved to HSE06's gap, without excitons, local fields, phonons or spin–orbit coupling", "program": "dft", "known_error": "In our tests on 54 crystals with direct gaps over 1.2 eV, it missed the refractive index measured below the gap by 3% on average, while Abbe numbers were about a quarter too high, and absorption near the edge was often only half the measured."}, "notes": ["Local fields, which are strong in a molecule or a molecular ion, would lower the index most along its bonds, and can halve the birefringence. If p, d or f levels of Tl form a band edge, spin–orbit coupling mixes them, which can brighten a weak or forbidden transition, though not one that parity forbids.", "Coordinates of k are in the reciprocal axes of the conventional cell."], "caution": "Some of these results are doubtful; see the notes after them.", "values": {"refractive_index_at_long_wavelengths": 3.12, "electronic_permittivity": 9.72, "refractive_index_at_589_nm": 3.87, "refractive_index_at_589_nm_by_polarisation": {"across c": 4.09, "along c": 3.41}, "birefringence_at_long_wavelengths": 0.467, "birefringence_at_589_nm": 0.673, "abbe_number": null, "onset_of_direct_absorption_at_1_per_μm_eV": 2.03, "onset_above_band_gap_eV": 1.25, "onset_of_direct_absorption_at_10_per_μm_eV": 2.32, "direct_absorption_at_589_nm_per_μm": 5.6, "efficiency_of_an_ideal_solar_cell_0.5_μm_thick_by_direct_absorption_percent": 5.9}, "structure": {"origin_choice": 2, "cell": {"a": 6.052, "c": 8.103}, "sites": [["Tl", "2a", 0.25, 0.25, 0], ["Sc", "2b", 0.25, 0.25, 0.5], ["Se", "8m", 0.11, 0.89, 0.3008]], "relaxed_in": "r²SCAN+rVV10", "starting_structure": "a calculated one, made by putting other elements into a structure from the Materials Project or the Crystallography Open Database and relaxing it with the learned potential PET-OMat"}, "ground_state": {"method": "r²SCAN+rVV10", "program": "dft", "energy_above_hull_meV_per_atom": 38, "magnetic_order": "none"}, "notes_on_the_results": {"notes": ["Every transition is moved up by 0.50 eV, which makes the least direct gap 2.00 eV, as in HSE06. The band gap in HSE06 is 0.77 eV, and without phonons nothing is absorbed between the two.", "The transition across r²SCAN+rVV10's least direct gap, at a point near k = (0.3, 0.3, 0.5), is weak: its Kane energy 2|p|²/m is 0.10 eV, as a mean over polarisations (0.15 across c and 0.00 along c). The first transition at that point whose mean Kane energy is 1 eV or more lies 1.56 eV higher.", "The polarisations' onsets lie close together: their spread, from where one reaches 1 per μm to where all do, is 0.02 eV.", "Up to 9 eV, the mean ε₂, smoothed by 0.1 eV, has peaks of 18 at 4.4 eV and 4.0 at 8.3 eV.", "Light of 589 nm lies above the direct gap, so the index there is the real part of a complex one, which we haven't tested and which can change fast with the wavelength. The mean index rises by 0.3000 from 656 to 486 nm, for an Abbe number of 9.6, which doesn't count, since the crystal absorbs at or near those wavelengths.", "Sunlight (AM1.5G) offers 56.1 mA/cm² above the band gap of 0.77 eV, of which a film 500 nm thick on a mirror, with no reflection at its front, absorbs 14.1 by direct transitions. With only the radiative loss of a perfect absorber with that gap, a film's efficiency would be 5.9%. With so indirect a gap a real film also absorbs with a phonon's help, as silicon does, and could be far more efficient.", "Spin–orbit coupling, which is left out, narrows the least direct gap by 0.23 eV, and may move the onsets by as much. The absorption at 589 nm could then be much stronger.", "The onsets share the error of HSE06's gap. In our tests on 27 semiconductors to which it gave under 1 eV, HSE06 missed the measured gap by 0.2 eV on average.", "The remaining notes are on the crystal's structure and ground state.", "In r²SCAN+rVV10, a gap as narrow as this crystal's is often half the real one, or less."]}, "run_times": {"this_property": ["HSE06 single point with band energies (12 atoms, 64 k-points, bands at 3 k-points): 86 s on 16 vCPUs (Intel Xeon).", "r²SCAN+rVV10 single point with independent-particle optics (12 atoms, 96 k-points, 48-point k-mesh for the optics, 153 bands, k·p interpolation between the k-points): 73 s on 4 vCPUs (Intel Xeon).", "r²SCAN+rVV10 single point with independent-particle optics (12 atoms, 96 k-points, 1 k-point for the optics, 29 empty bands): 47 s on 4 vCPUs (Intel Xeon).", "Together these used 31 vCPU-minutes."]}}